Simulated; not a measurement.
{"property": "core-level binding energies and their shifts (XPS)", "surface": "hydroxylated monoclinic HfO₂(-111), with 2.3 terminal OH and 2.3 bridging OH per nm²", "species": "tBuCOOH (pivalic acid), after a reaction on the surface. It is split into C5H9O2 (bonded to the surface's Hf) and H (bonded to the surface's O). Within the adsorbate 1 O–H bond opened. Within the slab 1 Hf–O bond opened and 1 Hf–O bond formed.", "structure_from": "r²SCAN+rVV10 in our DFT code relaxed it, after a search with a learned potential. That search was for the whole adsorbate and met this product on the way, so other products may lie lower, and the barrier to it wasn't calculated. In that functional it lies at -2.67 eV from the clean slab and the free adsorbate.", "series": ["Core levels of the products of the adsorption of the carboxylic acids, RCOOH, on hydroxylated monoclinic HfO₂(-111), with 2.3 terminal OH and 2.3 bridging OH per nm², changing the group R", "Core levels of the products of the adsorption of tBuCOOH on hydroxylated crystalline oxides, changing the oxide", "Core levels of the products of the adsorption of tBuCOOH on the metals, nitrides and oxides that meet in selective deposition, changing the surface"], "slab": "The slab was cut from the bulk crystal, with 3 trilayers, of which the lowest is held. Water was split on it, at places that were sought with the learned potential PET-MAD and ranked in r²SCAN+rVV10. Its back has the same ending, which is held too. Here its cell has 22 H, 80 O, 36 Hf and 5 C in all, on 1.31 nm², which makes 0.76 of the added species per nm². A terminal OH can lean over to bridge two Hf at almost no change of energy, so an adsorbate can move it. On the like face of ZrO₂ every OH is bridging.", "definition": "A binding energy is the energy that takes one electron out of that atom's core shell, with the other electrons relaxed and the nuclei held, as in the main line of an X-ray photoelectron spectrum (XPS). It counts from the clean face's vacuum level, with the substrate's own lines held where they are on the clean face, as spectra are aligned in practice. A measured spectrum counts from the sample's Fermi level, and so lies several eV lower, so it's the distances between the lines here, the substrate's included, that compare with one. A shift is this line less the other, so that a positive one is a higher binding energy. Its initial-state part is the change in the depth of the shell's Kohn–Sham level without a hole, and its final-state part is the rest, which is negative where the hole is better screened. Satellites, multiplets and vibrations are left out.", "method": "Plane-wave PAW DFT in VASP 6.6.1, in r²SCAN, HSE06 and PBEsol, all on that one structure, with a cutoff of 450 eV, real-space projectors, Gaussian smearing of 0.05 eV, the Γ point, and the Coulomb kernel cut off across the vacuum. The PAW files are H, O, Hf_sv_GW and C. Each energy is the difference of two self-consistent total energies, with and without the hole (ΔSCF). The hole is spherical and has no spin, and the rest of the core is frozen. The runs have no spin. The electron leaves the slab. Our own classical correction turns the thin slab, with a hole in every cell, into a thick solid with one hole. It treats the hole as a charge in a layered dielectric (after Komsa and Pasquarello, Phys. Rev. Lett. 110, 095505, 2013), whose permittivity is the slab's own answer to a field in r²SCAN. With a hole the bands' fillings are held, with few or no empty bands, so VASP's warnings of too few bands and of their order are expected. The energy is minimised until a step gains under 3 meV, or for at most 16 steps (twice, if those still gain over 30), in PBEsol from the ground state's orbitals, and then in each other functional from the last one's. That aims at the state which grows out of the ground state, though where the hole pulls an empty level down, electrons can drift into it. Charges are Bader's, from critic2, and count the hole's own. They're only a rough guide to a shift, since a hole makes its atom's basin swell, and the border between two atoms of one element moves easily. So a species' gain of Bader electrons overstates what the hole draws from the slab, most of all where its atom is bonded to the surface. A bond here is a distance within about 0.4 Å of the sum of two covalent radii.", "scale": "The calculation gives only differences, so each functional is made to match one measured line of each element, which no shift depends on: O 1s at 539.9 eV in H2O gas (as given by Ozaki et al., 2016); C 1s at 290.84 eV in CH4 gas (as given by Wang and Chong, 2025); Hf 4f7/2 at 14.2 eV from the Fermi level in hafnium (as given by the X-Ray Data Booklet), with HSE06 made to match r²SCAN on HfCl4 gas instead. ", "known_errors": "Our lab check was on OH, water and small molecules on oxides, half of them on TiO₂. r²SCAN missed 14 measured shifts between two lines of one element in one sample by 0.30 eV on average, or 11% of their mean size (HSE06 by 0.31 eV and PBEsol by 0.29 eV), and by 1.1 at most, and had the right sign in 14 of the 14 of 0.2 eV or more. It missed 4 distances between lines of unlike elements by 0.34 eV on average, or 0.16% (HSE06 by 0.26 eV and PBEsol by 0.53 eV), and by 0.5 at most. That met our own marks. It had no case like this one, with such a species on this sort of substrate, so these values' errors may be larger. A transition metal's own line in a compound is less sure: r²SCAN missed 6 measured shifts of Ti, Cr, Fe and Co between gases by 0.45 eV on average, or 18% (HSE06 by 0.30 eV). The scale of Hf is set in a metallic crystal, and carries over to other materials less well. On such scales r²SCAN's binding energies of gases were off from measurements by -0.1 to +0.1 eV for Sn, -1.2 to -0.3 eV for Ti, -1.1 to -0.3 eV for Cr, +0.3 to +0.4 eV for Fe and +0.2 to +0.9 eV for Co (at most 0.3%), and no other element was tested. A distance between such a line and another element's has that error too, and shifts between like compounds should be surer. On the molecules by which we chose the PAW files, r²SCAN's shifts differed on average from those of all-electron PySCF, whose whole core relaxes, by 0.03 eV for O (2%; 8 molecules; 0.05 eV in the final-state part alone), 0.05 eV for C (1%; 10 molecules; 0.03 eV in the final-state part alone) and 0.04 eV for Hf (2%; 3 molecules; 0.25 eV in the final-state part alone). In tests on a few insulators and semiconductors, a line moved by 0.03 eV on average and 0.16 at most with the holes twice as far apart, at the same coverage (21 holes, in PBEsol); by 0.03 eV on average and 0.10 at most with a thicker slab (9 holes, in PBEsol); by 0.01 eV on average and 0.08 at most with a finer k-mesh (15 holes, in PBEsol); by 0.03 eV on average and 0.13 at most with a cutoff of 600 eV and exact projectors (9 holes, in r²SCAN). Between our thin slabs of one compound, the distance of the substrate's own lines from each other varies by up to about 0.4 eV (0.7 in SrTiO₃). No shift of a surface species from a free molecule was checked against measurements, and such a one also has the error of the face's vacuum level. The lines are for this coverage, and include the field of the species in the other cells. In three PBEsol tests outside metals, a quarter of the coverage moved a line by 0.14 to 0.37 eV, or 14 to 27% of the species' change to the vacuum level. A line also depends on its structure: bonds 0.02 Å shorter moved one molecule's Hf 4f by 0.22 eV.", "substrate": {"about": "Its own lines are of a hole on one atom near the clean slab's middle, which is only 5 Å under its outermost atoms, moved by their initial-state shifts to the mean of that element's atoms there.", "binding_energy_eV": {"Hf 4f7/2": {"r²SCAN": 21.33, "HSE06": 21.31, "PBEsol": 20.97}, "O 1s": {"r²SCAN": 535.2, "HSE06": 535.2, "PBEsol": 535.35}}, "standard_deviation_of_those_atoms'_levels_in_r²SCAN_eV": {"Hf": 0.05, "O": 0.21}, "electronic_permittivity_in_the_slab's_middle_in_r²SCAN": 4.5, "change_of_the_vacuum_level_from_the_clean_face's_in_r²SCAN_eV": -0.56}, "lines": [{"line": "O 1s", "atom": "O1", "which_is": "O in C5H9O2, bonded to C, and to Hf of the surface", "atoms_like_it_with_itself": 2, "bond_lengths_ang": {"C": [1.25], "surface Hf": [2.2]}, "height_over_the_clean_face's_outermost_heavy_atom_ang": 0.3, "binding_energy_eV": {"r²SCAN": 537.1, "HSE06": 537.08, "PBEsol": 537.13}, "shifts": [{"from": "the substrate's own line", "eV": {"r²SCAN": 1.9, "HSE06": 1.88, "PBEsol": 1.78}, "initial-state_part_in_r²SCAN_eV": 0.92, "final-state_part_in_r²SCAN_eV": 0.98}, {"from": "free tBuCOOH's O bonded to C", "eV": {"r²SCAN": -0.74, "HSE06": -0.77, "PBEsol": -0.79}, "initial-state_part_in_r²SCAN_eV": 0.94, "final-state_part_in_r²SCAN_eV": -1.68}], "in_r²SCAN": {"bader_charge_without_and_with_the_hole_e": [-1.25, -0.73], "species'_gain_of_bader_electrons_with_the_hole": 0.19, "correction_for_the_hole's_images_already_included_eV": 2.65}}, {"line": "C 1s", "atom": "C2", "which_is": "C in C5H9O2, bonded to 2 O and C", "atoms_like_it_with_itself": 1, "bond_lengths_ang": {"O": [1.25, 1.28], "C": [1.52]}, "height_over_the_clean_face's_outermost_heavy_atom_ang": 0.7, "doubt": "Its energy was slow to settle, probably as electrons drifted into a level that the hole pulls down. So every functional's value may include some or all of that transfer, and a measured line may be split, or lie higher. ", "binding_energy_eV": {"r²SCAN": 293.54, "HSE06": 293.85, "PBEsol": 293.37}, "shifts": [{"from": "free tBuCOOH's C bonded to 2 O and C", "eV": {"r²SCAN": -1.04, "HSE06": -0.98, "PBEsol": -1.13}, "initial-state_part_in_r²SCAN_eV": 0.7, "final-state_part_in_r²SCAN_eV": -1.74}], "in_r²SCAN": {"bader_charge_without_and_with_the_hole_e": [1.62, 0.49], "species'_gain_of_bader_electrons_with_the_hole": 0.24, "correction_for_the_hole's_images_already_included_eV": 2.68}}, {"line": "C 1s", "atom": "C3", "which_is": "C in C5H9O2, bonded to 4 C", "atoms_like_it_with_itself": 1, "bond_lengths_ang": {"C": [1.52, 1.52, 1.54, 1.54]}, "height_over_the_clean_face's_outermost_heavy_atom_ang": 2.2, "binding_energy_eV": {"r²SCAN": 290.6, "HSE06": 290.71, "PBEsol": 290.66}, "shifts": [{"from": "free tBuCOOH's C bonded to 4 C", "eV": {"r²SCAN": -0.69, "HSE06": -0.68, "PBEsol": -0.75}, "initial-state_part_in_r²SCAN_eV": 0.33, "final-state_part_in_r²SCAN_eV": -1.02}], "in_r²SCAN": {"bader_charge_without_and_with_the_hole_e": [0.1, -0.99], "species'_gain_of_bader_electrons_with_the_hole": 0.12, "correction_for_the_hole's_images_already_included_eV": 2.93}}, {"line": "C 1s", "atom": "C4", "which_is": "C in C5H9O2, bonded to 3 H and C", "atoms_like_it_with_itself": 3, "bond_lengths_ang": {"H": [1.09, 1.09, 1.09], "C": [1.54]}, "height_over_the_clean_face's_outermost_heavy_atom_ang": 2.2, "binding_energy_eV": {"r²SCAN": 290.02, "HSE06": 290.07, "PBEsol": 289.97}, "shifts": [{"from": "free tBuCOOH's C bonded to 3 H and C (the mean of 3 such atoms, at 290.60 eV in r²SCAN, which lie from 290.44 to 290.69)", "eV": {"r²SCAN": -0.59, "HSE06": -0.57, "PBEsol": -0.65}, "initial-state_part_in_r²SCAN_eV": 0.39, "final-state_part_in_r²SCAN_eV": -0.98}], "in_r²SCAN": {"bader_charge_without_and_with_the_hole_e": [0.07, -1.08], "species'_gain_of_bader_electrons_with_the_hole": 0.09, "range_of_the_like_atoms'_initial-state_shifts_from_this_one_eV": [-0.1, 0.16], "correction_for_the_hole's_images_already_included_eV": 2.95}}, {"line": "Hf 4f7/2", "atom": "Hf5", "which_is": "surface Hf bonded to 6 O, and to O of the species", "atoms_like_it_with_itself": 2, "bond_lengths_ang": {"O": [2.07, 2.1, 2.15, 2.16, 2.18, 2.26], "species O": [2.2]}, "height_over_the_clean_face's_outermost_heavy_atom_ang": -1.8, "binding_energy_eV": {"r²SCAN": 21.43, "HSE06": 21.43, "PBEsol": 21.07}, "shifts": [{"from": "the substrate's own line", "eV": {"r²SCAN": 0.11, "HSE06": 0.12, "PBEsol": 0.1}, "initial-state_part_in_r²SCAN_eV": 0.04, "final-state_part_in_r²SCAN_eV": 0.07}], "in_r²SCAN": {"bader_charge_without_and_with_the_hole_e": [2.67, 2.82], "correction_for_the_hole's_images_already_included_eV": 2.36}}, {"line": "O 1s", "atom": "O6", "which_is": "surface O bonded to 2 H and Hf", "atoms_like_it_with_itself": 1, "bond_lengths_ang": {"H": [0.97, 1.01], "Hf": [2.29]}, "hydrogen_bonds": ["donated to O, 1.66 Å from the H"], "height_over_the_clean_face's_outermost_heavy_atom_ang": 0.4, "binding_energy_eV": {"r²SCAN": 538.48, "HSE06": 538.5, "PBEsol": 538.37}, "shifts": [{"from": "the substrate's own line", "eV": {"r²SCAN": 3.28, "HSE06": 3.3, "PBEsol": 3.03}, "initial-state_part_in_r²SCAN_eV": 1.35, "final-state_part_in_r²SCAN_eV": 1.93}], "in_r²SCAN": {"bader_charge_without_and_with_the_hole_e": [-1.35, -0.91], "correction_for_the_hole's_images_already_included_eV": 2.56}}, {"line": "Hf 4f7/2", "atom": "Hf7", "which_is": "surface Hf bonded to 7 O", "atoms_like_it_with_itself": 1, "bond_lengths_ang": {"O": "2.05 to 2.29"}, "height_over_the_clean_face's_outermost_heavy_atom_ang": -1.8, "binding_energy_eV": {"r²SCAN": 21.5, "HSE06": 21.49, "PBEsol": 21.13}, "shifts": [{"from": "the substrate's own line", "eV": {"r²SCAN": 0.17, "HSE06": 0.18, "PBEsol": 0.15}, "initial-state_part_in_r²SCAN_eV": 0.07, "final-state_part_in_r²SCAN_eV": 0.1}], "in_r²SCAN": {"bader_charge_without_and_with_the_hole_e": [2.67, 2.81], "correction_for_the_hole's_images_already_included_eV": 2.34}}], "agreement_of_the_functionals": {"shifts_whose_sign_they_agree_on": 7, "shifts_whose_sign_they_disagree_on": 0, "other_shifts_within_0.1_eV_of_zero_in_one_or_more": 1, "their_mean_span": "0.10 eV, or 10% of the shifts' mean size"}, "clean_face's_top_atoms'_binding_energies_in_r²SCAN_eV": ["O bonded to H and Hf, 0.0 Å deep: 535.96", "Hf bonded to 7 O, 1.9 Å deep: 21.28", "Hf bonded to 7 O, 2.2 Å deep: 21.59", "O bonded to H and 2 Hf, 0.6 Å deep: 536.22", "O bonded to 3 Hf, 1.3 Å deep: 534.75", "O bonded to 3 Hf, 1.2 Å deep: 535.15", "Hf bonded to 6 O, 1.9 Å deep: 21.52", "O bonded to 4 Hf, 2.8 Å deep: 535.51", "O bonded to 3 Hf, 2.0 Å deep: 534.75", "O bonded to 3 Hf, 1.7 Å deep: 535.11", "O bonded to 3 Hf, 3.2 Å deep: 535.19"], "structure": {"about": "In Å, with z along the outward normal. The atoms with lines are numbered, and the rest of the species and the slab's nearest atoms follow.", "cell_ang": [[11.87, 0.0, 0.0], [-4.945, 11.033, 0.0], [0.0, 0.0, 25.0]], "atoms": ["O1 0.00 0.00 0.00", "C2 1.14 -0.25 0.47", "C3 1.45 0.11 1.91", "C4 2.73 0.95 1.92", "Hf5 -0.74 0.10 -2.06", "O6 5.50 -3.58 0.11", "Hf7 4.83 -3.58 -2.08", "C 1.67 -1.20 2.68", "C 0.30 0.90 2.53", "O 2.08 -0.81 -0.19", "H 2.49 -1.77 2.24", "H 0.77 -1.82 2.68", "H 1.93 -0.97 3.72", "H 2.96 1.25 2.95", "H 3.57 0.38 1.53", "H 2.62 1.85 1.32", "H -0.63 0.32 2.52", "H 0.54 1.16 3.56", "H 0.12 1.83 1.98", "H 5.82 -2.68 0.25", "H 6.32 -4.17 0.15", "O 4.89 -3.85 -4.12", "O -0.72 -0.20 -4.11", "O 1.26 0.71 -2.30", "O 6.87 -2.99 -2.17", "O 3.59 -5.18 -1.43", "O 5.98 -5.39 -2.17", "Hf 2.36 -1.13 -2.29", "O -2.00 -1.53 -1.43", "O -1.17 2.17 -1.62", "O 4.36 -1.52 -1.59", "O 0.41 -1.76 -2.17", "O 2.78 -3.14 -2.86", "O -2.80 0.53 -2.88", "O 7.63 -5.11 -0.21", "H 6.89 -7.09 -0.46", "O 6.39 -7.80 -0.89", "H 1.29 -3.61 -0.29", "H -2.67 1.77 0.25", "O 4.28 2.24 -1.43", "H 8.43 -5.11 0.33", "Hf 7.96 -4.84 -2.25", "Hf 1.84 -5.14 -2.51"]}, "run_times": ["the ground state of a slab in VASP, in PBEsol and then r²SCAN and then HSE06, with its answer to a field (143 atoms): 6,669 s on 16 vCPUs (AMD EPYC).", "a core hole of a slab in VASP, in PBEsol and then r²SCAN and then HSE06, 7 runs (143 atoms): 1,822 to 3,187 s each on 16 vCPUs (AMD EPYC)."]}